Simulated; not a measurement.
{"formula": "Sr2AgAl7", "space_group": "P-4m2", "property": "plasma frequency and Fermi velocity", "method": {"name": "r²SCAN", "program": "The DFT code and BoltzTraP2 26.3.1", "known_error": "In our tests on 28 metals, its plasma frequencies missed the measured ones by 13% in the median and were mostly too high, most of all in the magnets Fe and FeSn, at 1.7 and 2.6 times the measured."}, "notes": ["BoltzTraP2 interpolated the bands from 1518 irreducible k-points. The sums over the Fermi surface are at 300 K, without spin–orbit coupling. The plasma frequency is Drude's, unscreened. All electrons are taken to have one mean free path λ, which isn't calculated. Correlations that make electrons heavier are left out."], "caution": "The crystal's structure or ground state is in some doubt; see the notes after the results.", "structure": {"cell": {"a": 4.389, "c": 11.43}, "sites": [["Sr", "2g", 0, 0.5, 0.2485], ["Ag", "1a", 0, 0, 0], ["Al", "1b", 0.5, 0.5, 0], ["Al", "1c", 0.5, 0.5, 0.5], ["Al", "1d", 0, 0, 0.5], ["Al", "2g", 0, 0.5, 0.6373], ["Al", "2g", 0, 0.5, 0.8685]], "relaxed_in": "r²SCAN", "starting_structure": "a calculated one from the Alexandria database"}, "values": {"plasma_frequency_eV": 3.94, "rms_fermi_velocity_1e5_m_per_s": 7.12, "resistivity_times_mean_free_path_1e-16_ohm_m2": 24.0, "lowest_plasma_frequency_eV": 1.72, "highest_plasma_frequency_eV": 4.67, "resistivity_times_mean_free_path_along_best_axis_1e-16_ohm_m2": 17.6, "resistivity_times_mean_free_path_along_worst_axis_1e-16_ohm_m2": 87.4}, "ground_state": {"method": "r²SCAN", "program": "dft", "energy_above_hull_meV_per_atom": 19, "magnetic_order": "none"}, "notes_on_the_results": {"notes": ["The plasma frequency is 4.67 eV in the ab plane and 1.72 along c, with a root mean square of 3.94. On their own k-mesh, these sums have 0.26 states per eV and atom at the Fermi level.", "The resistivity times λ is 17.6 × 10⁻¹⁶ Ω m² in the ab plane and 87.4 along c, with a harmonic mean of 24.0.", "The remaining notes are on the crystal's structure and ground state.", "The crystal lies 19 meV per atom above another structure of this formula, one built by analogy with a form of La₂CuAl₇, in space group P4mm."]}, "run_times": {"this_property": ["r²SCAN single point with band energies (10 atoms, 196 k-points, bands at 45 k-points): 22 s on 4 vCPUs (AMD EPYC).", "r²SCAN single point with band energies, 8 runs (10 atoms, 196 k-points): from 13 s (bands at 105 k-points) to 36 s (bands at 1,518 k-points) on 16 vCPUs, summing to 2.5 min.", "BoltzTraP2, band interpolation and Boltzmann transport, 5 runs (10 atoms, 4 bands): from 4 s (45 irreducible k-points) to 31 s (1,518 irreducible k-points) on 4 vCPUs, summing to 59 s.", "Together these used 45 vCPU-minutes."]}}